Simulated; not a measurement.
{"series": "on Si(100)-(2×1), with one H on each dimer atom: MCl₃ binds at Si–H and loses Cl as HCl", "what_changes": "the central atom M", "about": "These values are gathered from the members' own records, and the series may have further members that aren't given here. A pair of members is compared in the methods that have both. The methods disagree on it if two put it in opposite orders, each by more than any stated margin, and it's otherwise too close to tell if one is within that margin. Signs are counted likewise. A percentage is null where the mean size is within the margin. Agreement between methods doesn't show that they're right.", "quantities": [{"quantity": "the barrier from the lowest earlier minimum on the surface to the saddle, in eV", "methods_and_checks": ["Plane-wave PAW DFT on slabs in VASP 6.6.1, with no zero-point terms. A learned potential proposed the structures, r²SCAN+rVV10 converged them, and any other method is a single point on those. This sort of step hasn't been checked against measurements. Where 17 of our saddles' energies from the gas were set against experiments, mostly for small molecules on silicon and metals, r²SCAN+rVV10 was off by 0.38 eV on average (70% of their mean size), and too low in 16. On the same structures the error was 0.30 eV (55%) in rev-vdW-DF2, 0.28 eV (51%) in RPBE. These checks, and any counts of repeated searches, are from calculations in our DFT code, another code. On our DFT code's structures for 81 cases, VASP's barriers and energies differed from that code's by a mean 0.016 eV in r²SCAN+rVV10 (1.4% of their mean size), by 0.009 eV or less in HSE06-D3(BJ) and RPBE (under 1%), and by 0.031 eV in rev-vdW-DF2 (3%). In the 38 quickest of 64 cases that were repeated whole, r²SCAN+rVV10's values differed by a median 0.013 eV (1%). But three of those searches ended with another path or site, and had values up to fourfold, or 1.5 eV, apart. RPBE has no dispersion term, so can put a state that dispersion binds, as it does a large adsorbed molecule, far too high. The methods' agreement is therefore also counted without it. A value “on a cluster” is a hybrid's on the slab, corrected to the named method on a cluster that is cut from it, and so isn't independent of that hybrid's."], "members": [{"member": "As", "note": "Its value was withheld."}, {"member": "In (monomer)", "note": "Its own record lists a doubt.", "r²SCAN+rVV10": 1.06, "HSE06-D3(BJ)": 1.09, "rev-vdW-DF2": 0.94, "RPBE": 1.12, "ωB97M-V on a cluster": 1.35}, {"member": "P", "note": "Its own record lists a doubt.", "r²SCAN+rVV10": 1.87, "CCSD(T) on a cluster": 2.31, "HSE06-D3(BJ)": 1.97, "rev-vdW-DF2": 1.62, "RPBE": 1.96, "ωB97M-V on a cluster": 2.39}], "agreement": {"margin": 0.03, "all methods but RPBE and ωB97M-V on a cluster and CCSD(T) on a cluster": {"on_each_member's_sign": {"agree": 2, "disagree": 0}, "on_each_pair's_order": {"agree": 1, "disagree": 0}}, "all methods": {"on_each_member's_sign": {"agree": 2, "disagree": 0}, "on_each_pair's_order": {"agree": 1, "disagree": 0}}, "HSE06-D3(BJ) against r²SCAN+rVV10": {"on_each_member's_sign": {"agree": 2, "disagree": 0}, "on_each_pair's_order": {"agree": 1, "disagree": 0}, "mean_difference": 0.065, "mean_absolute_difference_as_percent_of_the_mean_size": 4.4, "mean_absolute_difference_in_changes_between_members_as_percent_of_their_mean_size": 8.6}, "rev-vdW-DF2 against r²SCAN+rVV10": {"on_each_member's_sign": {"agree": 2, "disagree": 0}, "on_each_pair's_order": {"agree": 1, "disagree": 0}, "mean_difference": -0.185, "mean_absolute_difference_as_percent_of_the_mean_size": 12.6, "mean_absolute_difference_in_changes_between_members_as_percent_of_their_mean_size": 16.0}, "RPBE against r²SCAN+rVV10": {"on_each_member's_sign": {"agree": 2, "disagree": 0}, "on_each_pair's_order": {"agree": 1, "disagree": 0}, "mean_difference": 0.075, "mean_absolute_difference_as_percent_of_the_mean_size": 5.1, "mean_absolute_difference_in_changes_between_members_as_percent_of_their_mean_size": 3.7}, "ωB97M-V on a cluster against r²SCAN+rVV10": {"on_each_member's_sign": {"agree": 2, "disagree": 0}, "on_each_pair's_order": {"agree": 1, "disagree": 0}, "mean_difference": 0.405, "mean_absolute_difference_as_percent_of_the_mean_size": 27.6, "mean_absolute_difference_in_changes_between_members_as_percent_of_their_mean_size": 28.4}}}, {"quantity": "the largest rise on the whole way from the reactants to the products, any desorption included, in eV", "methods_and_checks": ["Plane-wave PAW DFT on slabs in VASP 6.6.1, with no zero-point terms. A learned potential proposed the structures, r²SCAN+rVV10 converged them, and any other method is a single point on those. This sort of step hasn't been checked against measurements. Where 17 of our saddles' energies from the gas were set against experiments, mostly for small molecules on silicon and metals, r²SCAN+rVV10 was off by 0.38 eV on average (70% of their mean size), and too low in 16. On the same structures the error was 0.30 eV (55%) in rev-vdW-DF2, 0.28 eV (51%) in RPBE. These checks, and any counts of repeated searches, are from calculations in our DFT code, another code. On our DFT code's structures for 81 cases, VASP's barriers and energies differed from that code's by a mean 0.016 eV in r²SCAN+rVV10 (1.4% of their mean size), by 0.009 eV or less in HSE06-D3(BJ) and RPBE (under 1%), and by 0.031 eV in rev-vdW-DF2 (3%). In the 38 quickest of 64 cases that were repeated whole, r²SCAN+rVV10's values differed by a median 0.013 eV (1%). But three of those searches ended with another path or site, and had values up to fourfold, or 1.5 eV, apart. RPBE has no dispersion term, so can put a state that dispersion binds, as it does a large adsorbed molecule, far too high. The methods' agreement is therefore also counted without it. A value “on a cluster” is a hybrid's on the slab, corrected to the named method on a cluster that is cut from it, and so isn't independent of that hybrid's."], "members": [{"member": "As", "note": "Its value was withheld."}, {"member": "In (monomer)", "note": "Its own record lists a doubt.", "r²SCAN+rVV10": 1.06, "HSE06-D3(BJ)": 1.09, "rev-vdW-DF2": 0.94, "RPBE": 1.36, "ωB97M-V on a cluster": 1.35}, {"member": "P", "note": "Its own record lists a doubt.", "r²SCAN+rVV10": 1.87, "CCSD(T) on a cluster": 2.31, "HSE06-D3(BJ)": 1.97, "rev-vdW-DF2": 1.62, "RPBE": 2.17, "ωB97M-V on a cluster": 2.39}], "agreement": {"margin": 0.03, "all methods but RPBE and ωB97M-V on a cluster and CCSD(T) on a cluster": {"on_each_member's_sign": {"agree": 2, "disagree": 0}, "on_each_pair's_order": {"agree": 1, "disagree": 0}}, "all methods": {"on_each_member's_sign": {"agree": 2, "disagree": 0}, "on_each_pair's_order": {"agree": 1, "disagree": 0}}, "HSE06-D3(BJ) against r²SCAN+rVV10": {"on_each_member's_sign": {"agree": 2, "disagree": 0}, "on_each_pair's_order": {"agree": 1, "disagree": 0}, "mean_difference": 0.065, "mean_absolute_difference_as_percent_of_the_mean_size": 4.4, "mean_absolute_difference_in_changes_between_members_as_percent_of_their_mean_size": 8.6}, "rev-vdW-DF2 against r²SCAN+rVV10": {"on_each_member's_sign": {"agree": 2, "disagree": 0}, "on_each_pair's_order": {"agree": 1, "disagree": 0}, "mean_difference": -0.185, "mean_absolute_difference_as_percent_of_the_mean_size": 12.6, "mean_absolute_difference_in_changes_between_members_as_percent_of_their_mean_size": 16.0}, "RPBE against r²SCAN+rVV10": {"on_each_member's_sign": {"agree": 2, "disagree": 0}, "on_each_pair's_order": {"agree": 1, "disagree": 0}, "mean_difference": 0.3, "mean_absolute_difference_as_percent_of_the_mean_size": 20.5, "mean_absolute_difference_in_changes_between_members_as_percent_of_their_mean_size": 0.0}, "ωB97M-V on a cluster against r²SCAN+rVV10": {"on_each_member's_sign": {"agree": 2, "disagree": 0}, "on_each_pair's_order": {"agree": 1, "disagree": 0}, "mean_difference": 0.405, "mean_absolute_difference_as_percent_of_the_mean_size": 27.6, "mean_absolute_difference_in_changes_between_members_as_percent_of_their_mean_size": 28.4}}}, {"quantity": "the saddle's energy from the gas, in eV", "methods_and_checks": ["Plane-wave PAW DFT on slabs in VASP 6.6.1, with no zero-point terms. A learned potential proposed the structures, r²SCAN+rVV10 converged them, and any other method is a single point on those. This sort of step hasn't been checked against measurements. Where 17 of our saddles' energies from the gas were set against experiments, mostly for small molecules on silicon and metals, r²SCAN+rVV10 was off by 0.38 eV on average (70% of their mean size), and too low in 16. On the same structures the error was 0.30 eV (55%) in rev-vdW-DF2, 0.28 eV (51%) in RPBE. These checks, and any counts of repeated searches, are from calculations in our DFT code, another code. On our DFT code's structures for 81 cases, VASP's barriers and energies differed from that code's by a mean 0.016 eV in r²SCAN+rVV10 (1.4% of their mean size), by 0.009 eV or less in HSE06-D3(BJ) and RPBE (under 1%), and by 0.031 eV in rev-vdW-DF2 (3%). In the 38 quickest of 64 cases that were repeated whole, r²SCAN+rVV10's values differed by a median 0.013 eV (1%). But three of those searches ended with another path or site, and had values up to fourfold, or 1.5 eV, apart. RPBE has no dispersion term, so can put a state that dispersion binds, as it does a large adsorbed molecule, far too high. The methods' agreement is therefore also counted without it. A value “on a cluster” is a hybrid's on the slab, corrected to the named method on a cluster that is cut from it, and so isn't independent of that hybrid's."], "members": [{"member": "As", "note": "Its value was withheld."}, {"member": "In (monomer)", "note": "Its own record lists a doubt.", "r²SCAN+rVV10": 0.33, "HSE06-D3(BJ)": 0.19, "rev-vdW-DF2": 0.25, "RPBE": 1.36, "ωB97M-V on a cluster": 0.54}, {"member": "P", "note": "Its own record lists a doubt.", "r²SCAN+rVV10": 1.54, "CCSD(T) on a cluster": 1.92, "HSE06-D3(BJ)": 1.53, "rev-vdW-DF2": 1.3, "RPBE": 2.17, "ωB97M-V on a cluster": 1.98}], "agreement": {"margin": 0.03, "all methods but RPBE and ωB97M-V on a cluster and CCSD(T) on a cluster": {"on_each_member's_sign": {"agree": 2, "disagree": 0}, "on_each_pair's_order": {"agree": 1, "disagree": 0}}, "all methods": {"on_each_member's_sign": {"agree": 2, "disagree": 0}, "on_each_pair's_order": {"agree": 1, "disagree": 0}}, "HSE06-D3(BJ) against r²SCAN+rVV10": {"on_each_member's_sign": {"agree": 2, "disagree": 0}, "on_each_pair's_order": {"agree": 1, "disagree": 0}, "mean_difference": -0.075, "mean_absolute_difference_as_percent_of_the_mean_size": 8.0, "mean_absolute_difference_in_changes_between_members_as_percent_of_their_mean_size": 10.7}, "rev-vdW-DF2 against r²SCAN+rVV10": {"on_each_member's_sign": {"agree": 2, "disagree": 0}, "on_each_pair's_order": {"agree": 1, "disagree": 0}, "mean_difference": -0.16, "mean_absolute_difference_as_percent_of_the_mean_size": 17.1, "mean_absolute_difference_in_changes_between_members_as_percent_of_their_mean_size": 13.2}, "RPBE against r²SCAN+rVV10": {"on_each_member's_sign": {"agree": 2, "disagree": 0}, "on_each_pair's_order": {"agree": 1, "disagree": 0}, "mean_difference": 0.83, "mean_absolute_difference_as_percent_of_the_mean_size": 88.8, "mean_absolute_difference_in_changes_between_members_as_percent_of_their_mean_size": 33.1}, "ωB97M-V on a cluster against r²SCAN+rVV10": {"on_each_member's_sign": {"agree": 2, "disagree": 0}, "on_each_pair's_order": {"agree": 1, "disagree": 0}, "mean_difference": 0.325, "mean_absolute_difference_as_percent_of_the_mean_size": 34.8, "mean_absolute_difference_in_changes_between_members_as_percent_of_their_mean_size": 19.0}}}, {"quantity": "the adsorption energy, in eV", "methods_and_checks": ["Plane-wave PAW DFT on slabs in VASP 6.6.1, with no zero-point terms. A learned potential proposed the structures, r²SCAN+rVV10 converged them, and any other method is a single point on those. This sort of step hasn't been checked against measurements. Where 17 of our saddles' energies from the gas were set against experiments, mostly for small molecules on silicon and metals, r²SCAN+rVV10 was off by 0.38 eV on average (70% of their mean size), and too low in 16. On the same structures the error was 0.30 eV (55%) in rev-vdW-DF2, 0.28 eV (51%) in RPBE. These checks, and any counts of repeated searches, are from calculations in our DFT code, another code. On our DFT code's structures for 81 cases, VASP's barriers and energies differed from that code's by a mean 0.016 eV in r²SCAN+rVV10 (1.4% of their mean size), by 0.009 eV or less in HSE06-D3(BJ) and RPBE (under 1%), and by 0.031 eV in rev-vdW-DF2 (3%). In the 38 quickest of 64 cases that were repeated whole, r²SCAN+rVV10's values differed by a median 0.013 eV (1%). But three of those searches ended with another path or site, and had values up to fourfold, or 1.5 eV, apart. RPBE has no dispersion term, so can put a state that dispersion binds, as it does a large adsorbed molecule, far too high. The methods' agreement is therefore also counted without it. A value “on a cluster” is a hybrid's on the slab, corrected to the named method on a cluster that is cut from it, and so isn't independent of that hybrid's."], "members": [{"member": "As", "note": "Its own record lists a doubt.", "r²SCAN+rVV10": -0.37, "CCSD(T) on a cluster": -0.49, "HSE06-D3(BJ)": -0.54, "rev-vdW-DF2": -0.37, "RPBE": 0.23, "ωB97M-V on a cluster": -0.49}, {"member": "In (monomer)", "note": "Its own record lists a doubt.", "r²SCAN+rVV10": -0.74, "HSE06-D3(BJ)": -0.9, "rev-vdW-DF2": -0.69, "RPBE": 0.24, "ωB97M-V on a cluster": -0.81}, {"member": "P", "note": "Its own record lists a doubt.", "r²SCAN+rVV10": -0.33, "CCSD(T) on a cluster": -0.39, "HSE06-D3(BJ)": -0.44, "rev-vdW-DF2": -0.33, "RPBE": 0.21, "ωB97M-V on a cluster": -0.4}], "agreement": {"margin": 0.03, "all methods but CCSD(T) on a cluster and RPBE and ωB97M-V on a cluster": {"on_each_member's_sign": {"agree": 3, "disagree": 0}, "on_each_pair's_order": {"agree": 3, "disagree": 0}}, "all methods": {"on_each_member's_sign": {"agree": 0, "disagree": 3}, "on_each_pair's_order": {"agree": 0, "disagree": 0, "too_close_to_tell": 3}}, "HSE06-D3(BJ) against r²SCAN+rVV10": {"on_each_member's_sign": {"agree": 3, "disagree": 0}, "on_each_pair's_order": {"agree": 3, "disagree": 0}, "mean_difference": -0.147, "mean_absolute_difference_as_percent_of_the_mean_size": 30.6, "mean_absolute_difference_in_changes_between_members_as_percent_of_their_mean_size": 14.6}, "rev-vdW-DF2 against r²SCAN+rVV10": {"on_each_member's_sign": {"agree": 3, "disagree": 0}, "on_each_pair's_order": {"agree": 3, "disagree": 0}, "mean_difference": 0.0167, "mean_absolute_difference_as_percent_of_the_mean_size": 3.5, "mean_absolute_difference_in_changes_between_members_as_percent_of_their_mean_size": 12.2}, "RPBE against r²SCAN+rVV10": {"on_each_member's_sign": {"agree": 0, "disagree": 3}, "on_each_pair's_order": {"agree": 0, "disagree": 0, "too_close_to_tell": 3}, "mean_difference": 0.707, "mean_absolute_difference_as_percent_of_the_mean_size": 147.2, "mean_absolute_difference_in_changes_between_members_as_percent_of_their_mean_size": 107.3}, "ωB97M-V on a cluster against r²SCAN+rVV10": {"on_each_member's_sign": {"agree": 3, "disagree": 0}, "on_each_pair's_order": {"agree": 3, "disagree": 0}, "mean_difference": -0.0867, "mean_absolute_difference_as_percent_of_the_mean_size": 18.1, "mean_absolute_difference_in_changes_between_members_as_percent_of_their_mean_size": 12.2}, "CCSD(T) on a cluster against r²SCAN+rVV10": {"on_each_member's_sign": {"agree": 2, "disagree": 0}, "on_each_pair's_order": {"agree": 1, "disagree": 0}, "mean_difference": -0.09, "mean_absolute_difference_as_percent_of_the_mean_size": 25.7, "mean_absolute_difference_in_changes_between_members_as_percent_of_their_mean_size": 150.0}}}, {"quantity": "the reaction energy, in eV", "methods_and_checks": ["Plane-wave PAW DFT on slabs in VASP 6.6.1, with no zero-point terms. A learned potential proposed the structures, r²SCAN+rVV10 converged them, and any other method is a single point on those. This sort of step hasn't been checked against measurements. Where 17 of our saddles' energies from the gas were set against experiments, mostly for small molecules on silicon and metals, r²SCAN+rVV10 was off by 0.38 eV on average (70% of their mean size), and too low in 16. On the same structures the error was 0.30 eV (55%) in rev-vdW-DF2, 0.28 eV (51%) in RPBE. These checks, and any counts of repeated searches, are from calculations in our DFT code, another code. On our DFT code's structures for 81 cases, VASP's barriers and energies differed from that code's by a mean 0.016 eV in r²SCAN+rVV10 (1.4% of their mean size), by 0.009 eV or less in HSE06-D3(BJ) and RPBE (under 1%), and by 0.031 eV in rev-vdW-DF2 (3%). In the 38 quickest of 64 cases that were repeated whole, r²SCAN+rVV10's values differed by a median 0.013 eV (1%). But three of those searches ended with another path or site, and had values up to fourfold, or 1.5 eV, apart. RPBE has no dispersion term, so can put a state that dispersion binds, as it does a large adsorbed molecule, far too high. The methods' agreement is therefore also counted without it. A value “on a cluster” is a hybrid's on the slab, corrected to the named method on a cluster that is cut from it, and so isn't independent of that hybrid's."], "members": [{"member": "As", "note": "Its own record lists a doubt.", "r²SCAN+rVV10": -0.18, "CCSD(T) on a cluster": -0.43, "HSE06-D3(BJ)": -0.45, "rev-vdW-DF2": -0.19, "RPBE": 0.48, "ωB97M-V on a cluster": -0.36}, {"member": "In (monomer)", "note": "Its own record lists a doubt.", "r²SCAN+rVV10": 0.01, "HSE06-D3(BJ)": -0.23, "rev-vdW-DF2": -0.08, "RPBE": 0.32, "ωB97M-V on a cluster": -0.06}, {"member": "P", "note": "Its own record lists a doubt.", "r²SCAN+rVV10": -0.14, "CCSD(T) on a cluster": -0.33, "HSE06-D3(BJ)": -0.36, "rev-vdW-DF2": -0.16, "RPBE": 0.3, "ωB97M-V on a cluster": -0.25}], "agreement": {"margin": 0.03, "all methods but CCSD(T) on a cluster and RPBE and ωB97M-V on a cluster": {"on_each_member's_sign": {"agree": 2, "disagree": 0, "too_close_to_tell": 1}, "on_each_pair's_order": {"agree": 2, "disagree": 0, "too_close_to_tell": 1}}, "all methods": {"on_each_member's_sign": {"agree": 0, "disagree": 3}, "on_each_pair's_order": {"agree": 0, "disagree": 2, "too_close_to_tell": 1}}, "HSE06-D3(BJ) against r²SCAN+rVV10": {"on_each_member's_sign": {"agree": 2, "disagree": 0, "too_close_to_tell": 1}, "on_each_pair's_order": {"agree": 3, "disagree": 0}, "mean_difference": -0.243, "mean_absolute_difference_as_percent_of_the_mean_size": 221.2, "mean_absolute_difference_in_changes_between_members_as_percent_of_their_mean_size": 26.3}, "rev-vdW-DF2 against r²SCAN+rVV10": {"on_each_member's_sign": {"agree": 2, "disagree": 0, "too_close_to_tell": 1}, "on_each_pair's_order": {"agree": 2, "disagree": 0, "too_close_to_tell": 1}, "mean_difference": -0.04, "mean_absolute_difference_as_percent_of_the_mean_size": 36.4, "mean_absolute_difference_in_changes_between_members_as_percent_of_their_mean_size": 42.1}, "RPBE against r²SCAN+rVV10": {"on_each_member's_sign": {"agree": 0, "disagree": 2, "too_close_to_tell": 1}, "on_each_pair's_order": {"agree": 0, "disagree": 2, "too_close_to_tell": 1}, "mean_difference": 0.47, "mean_absolute_difference_as_percent_of_the_mean_size": 427.3, "mean_absolute_difference_in_changes_between_members_as_percent_of_their_mean_size": 184.2}, "ωB97M-V on a cluster against r²SCAN+rVV10": {"on_each_member's_sign": {"agree": 2, "disagree": 0, "too_close_to_tell": 1}, "on_each_pair's_order": {"agree": 3, "disagree": 0}, "mean_difference": -0.12, "mean_absolute_difference_as_percent_of_the_mean_size": 109.1, "mean_absolute_difference_in_changes_between_members_as_percent_of_their_mean_size": 57.9}, "CCSD(T) on a cluster against r²SCAN+rVV10": {"on_each_member's_sign": {"agree": 2, "disagree": 0}, "on_each_pair's_order": {"agree": 1, "disagree": 0}, "mean_difference": -0.22, "mean_absolute_difference_as_percent_of_the_mean_size": 137.5, "mean_absolute_difference_in_changes_between_members_as_percent_of_their_mean_size": 150.0}}}]}